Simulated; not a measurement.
{"material": "amorphous Ge₅₀As₁₂Te₃₈", "nominal_atomic_percent": {"As": 12.0, "Ge": 50.0, "Te": 38.0}, "how_its_cells_were_made": "A learned potential (a NEP) cooled 6 melts of about 100 atoms (starting temperature 1200 K) at 0.7 K/ps, under 0.3 GPa, and another, PET-MAD, annealed them. VASP, in r²SCAN+rVV10 without spin, then relaxed each glass's atoms and volume at 0 K. The melts were cooled under a load, which was chosen to bring six trial glasses near their measured densities. So fast a quench leaves more disorder than a real glass has, and the composition may really crystallise or unmix.", "cell": "Number 6 of 6. One cell's values scatter about the glass's.", "atoms_in_the_cell": {"As": 12, "Ge": 50, "Te": 38}, "structure": {"method": "A learned potential's quench, last relaxed in r²SCAN+rVV10 by our DFT code.", "cubic_cell_side_angstrom": 14.148, "positions_angstrom": {"As": [[3.68, 11.83, 9.93], [9.85, 7.12, 10.37], [11.85, 8.57, 9.89], [8.45, 7.97, 1.15], [4.36, 11.08, 4.73], [1.49, 2.48, 1.14], [8.34, 5.93, 5.27], [0.31, 13.66, 8.35], [0.34, 8.26, 13.54], [10.01, 6.1, 0.66], [3.75, 0.73, 3.02], [1.17, 1.05, 10.04]], "Ge": [[0.38, 12.17, 12.15], [2.51, 5.03, 5.58], [0.32, 2.18, 13.01], [13.92, 2.62, 2.87], [6.84, 4.21, 1.31], [2.37, 12.35, 7.84], [1.72, 11.5, 5.46], [12.31, 0.7, 3.33], [6.49, 1.87, 11.91], [2.5, 4.79, 1.07], [5.54, 5.84, 10.63], [9.36, 0.94, 8.16], [2.18, 14.05, 1.26], [4.7, 9.85, 2.5], [12.14, 4.75, 11.87], [2.3, 13.43, 11.28], [3.5, 1.67, 9.31], [13.47, 11.96, 9.93], [9.86, 12.77, 4.52], [4.73, 5.0, 2.39], [8.16, 8.67, 11.25], [6.02, 12.95, 9.67], [11.07, 10.95, 9.86], [5.94, 4.35, 8.55], [12.37, 8.62, 12.35], [14.12, 9.84, 1.44], [9.67, 10.11, 1.72], [4.93, 11.82, 13.47], [5.17, 7.39, 3.2], [6.77, 7.0, 12.48], [5.24, 13.03, 3.47], [6.55, 11.2, 5.84], [11.5, 3.39, 9.79], [10.86, 6.76, 12.6], [7.63, 7.59, 3.5], [4.13, 9.53, 11.8], [10.71, 0.69, 12.92], [6.13, 5.37, 6.2], [8.01, 1.51, 3.1], [2.11, 6.38, 13.02], [8.06, 5.21, 13.6], [7.17, 11.24, 8.25], [9.26, 10.9, 11.59], [13.71, 8.05, 5.28], [12.05, 11.26, 4.25], [13.11, 6.24, 8.66], [2.18, 14.12, 4.84], [1.59, 9.96, 12.29], [1.49, 5.75, 3.2], [11.43, 3.97, 6.08]], "Te": [[7.09, 13.76, 5.24], [11.09, 10.72, 13.5], [3.25, 7.22, 10.52], [9.72, 11.63, 7.73], [8.97, 4.02, 2.92], [13.42, 3.51, 8.0], [11.84, 8.91, 2.86], [7.57, 12.94, 11.93], [0.87, 9.79, 9.66], [6.5, 1.66, 0.84], [13.93, 12.76, 2.99], [0.53, 4.9, 11.31], [4.71, 3.93, 12.31], [0.95, 2.31, 5.2], [11.97, 2.99, 13.82], [11.4, 6.78, 6.5], [8.47, 9.86, 4.59], [6.46, 8.9, 9.19], [11.32, 0.78, 10.21], [13.28, 10.47, 6.46], [6.61, 11.75, 1.53], [3.26, 4.12, 8.37], [13.04, 5.09, 3.01], [1.57, 8.45, 3.26], [8.75, 7.49, 7.43], [6.73, 1.35, 9.02], [4.9, 7.99, 13.99], [1.12, 7.04, 7.23], [3.83, 0.24, 7.0], [10.06, 14.1, 2.05], [3.85, 0.27, 13.19], [13.29, 13.87, 13.73], [11.34, 0.54, 5.8], [5.04, 3.52, 4.62], [4.41, 7.35, 5.72], [9.49, 3.74, 8.1], [8.74, 3.37, 11.91], [2.79, 11.15, 1.12]]}}, "density": {"method": "The volume that VASP's r²SCAN+rVV10 gave after the learned potential's quench.", "known_error": "It was about 4% under the measured density in 32 chalcogenide glasses and films.", "g_per_cm3": 5.5}, "thermal_conductivity": {"method": "Calculated by the harmonic theory of Allen and Feldman, in r²SCAN+rVV10 without spin, by our plane-wave PAW DFT code. That relaxed the cell's atoms again at its volume, to 0.003 eV/Å, and found its force constants by perturbation theory, at 300 eV and Γ. They were interpolated to 4×4×4 wavevectors. The long-ranged forces of the Born charges are left out in this cell, where the filled and empty levels at that k-point, which may be a defect's, lie within 0.5 eV, and the levels there are smeared by 0.05 eV. A mode's diffusivity sums its couplings to the others by the heat flux, and we gave that sum's delta function a Gaussian's standard deviation of 0.37 meV, which is four spacings of the lower half of the modes. The modes have Bose–Einstein statistics, and the structure is frozen at every temperature. Anharmonicity, the long free paths of sound waves, any electrons' heat and a film's interfaces are left out.", "known_error": "It usually reads low, and it failed its check on changes. For about 35 chalcogenide glasses and films at room temperature, it gave a median of about 0.75 of the measured value, and 0.6 to 1.15 for eight in ten. Most bulk selenides read about 0.7, as did Ge₂Sb₂Te₅, the best-measured film, while one laboratory's films and two Te-rich glasses mostly read high. It followed the changes among bulk Ge–Ga–Se glasses, but among like tellurides it did worse than assuming none. Other temperatures are unchecked, and many such glasses soften or crystallise below 600 K.", "at_300_k_w_per_m_k": 0.197, "along_x_y_and_z_at_300_k_w_per_m_k": [0.197, 0.186, 0.208], "by_temperature_w_per_m_k": {"100 K": 0.179, "150 K": 0.19, "200 K": 0.194, "250 K": 0.196, "300 K": 0.197, "400 K": 0.198, "500 K": 0.199, "600 K": 0.199}}, "run_times": ["r²SCAN+rVV10 relaxation, perturbation theory and Allen–Feldman sums in our DFT code (100 atoms): 929 s on 16 vCPUs (AMD EPYC)."]}